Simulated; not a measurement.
{"formula": "CaSnSiO5", "space_group": "C2/c", "property": "relaxed structure and ground state", "method": {"name": "r²SCANh", "program": "dft", "in_general": "The crystal is relaxed with density functional theory in a plane-wave PAW code, using r²SCANh, a hybrid of r²SCAN with a tenth of exact exchange, with spin. DFT starts from a learned potential's guess (PET-MAD or PET-OMat) where that lies near the starting structure, and from the starting structure too where the guess goes far. A few collinear magnetic orders are tried wherever a moment survives, and the relaxation keeps the starting symmetry unless such an order lowers it. All this is at 0 K, for perfectly ordered crystals, without zero-point energy, spin–orbit coupling, a Hubbard U or long-range dispersion forces. Here r²SCAN relaxes each crystal first and searches its magnetic orders. r²SCANh then relaxes it again on a coarser k-mesh, and its energy is corrected to the usual mesh by the change that r²SCAN shows between the two. That leaves an error of about 2 meV per atom in an insulator, and up to 20 in a metal. Where both functionals give a crystal no moments and a gap of over 0.15 eV, and r²SCAN shows that the coarser mesh displaces its structure, that is corrected in the same way."}, "structure": {"cell": {"a": 6.681, "b": 8.879, "c": 7.159, "beta": 113.5}, "sites": [["Ca", "4e", 0, 0.3366, 0.25], ["Sn", "4a", 0, 0, 0], ["Si", "4e", 0, 0.6812, 0.25], ["O", "4e", 0, 0.0869, 0.25], ["O", "8f", 0.1086, 0.213, 0.6277], ["O", "8f", 0.1755, 0.4334, 0.9118]], "relaxed_in": "r²SCANh", "starting_structure": "a measured one from the Crystallography Open Database", "before_relaxation": {"space_group": "C2/c", "cell": {"a": 6.668, "b": 8.89, "c": 7.152, "beta": 113.36}, "sites": [["Ca", "4e", 0, 0.3372, 0.25], ["Sn", "4a", 0, 0, 0], ["Si", "4e", 0, 0.6815, 0.25], ["O", "4e", 0, 0.087, 0.25], ["O", "8f", 0.112, 0.2116, 0.63], ["O", "8f", 0.176, 0.4321, 0.9147]]}}, "values": {"volume_Å3_per_atom": 12.17, "density_g_per_cm3": 4.55, "formation_energy_eV_per_atom": -2.765, "band_gap_eV": 5.24, "least_direct_gap_eV": 5.33, "magnetic_order": "none"}, "measured": ["Measured at an unlisted temperature: a = 6.668 Å, b = 8.890 Å, c = 7.152 Å and β = 113.36° (Rath et al., American Mineralogist 88, 293, 2003; COD 9002892). The relaxed volume is 0.1% larger. In the measured cell, the relaxed fractional coordinates put every atom within 0.03 Å of its measured place."], "notes_on_the_results": {"notes": ["Relaxed CaSnSiO₅: space group C2/c, 16 atoms in the primitive cell, 12.17 Å³ per atom, 4.55 g/cm³", "Neighbours: Ca has 9 O (7 at 2.22 to 2.73 and 2 at 3.20 Å) and 1 Si at 3.06 Å [2 more O at 3.71 Å]. Sn has 6 O (2 at 1.95, 2 at 2.09 and 2 at 2.10 Å) [SnO₆ octahedron, angles 85 to 95°]. Si has 4 O (2 at 1.63 and 2 at 1.64 Å) [SiO₄ tetrahedron, angles 103 to 113°]. O1 has 2 Sn at 1.95 Å (133° apart) and 1 Ca at 2.22 Å. O2 has 1 Si at 1.64 Å, 1 Sn at 2.10 Å (Si–O–Sn 127°) and 2 Ca at 2.44 and 2.73 Å. O3 has 1 Si at 1.63 Å, 1 Sn at 2.09 Å (Si–O–Sn 139°) and 2 Ca at 2.41 and 3.20 Å. The shortest Sn–Si distance is 3.35 Å, Ca–Sn 3.42 Å, Sn–Sn 3.58 Å and Si–Si 3.99 Å.", "Formation energy: −2.765 eV per atom, from fcc Ca (space group Fm-3m), grey Sn (space group Fd-3m), Si (space group Fd-3m) and O₂ molecules.", "Magnetism: no moments.", "r²SCAN had relaxed the crystal to 12.25 Å³ per atom.", "Band gap (r²SCANh): 5.24 eV, indirect, from the zone-boundary point k = (0.5, 0.5, 0) to Γ. The least direct gap is 5.33 eV, at Γ. On this structure r²SCAN's gap is 4.34 eV, and its least direct gap is 4.41 eV. Here k is in the reciprocal axes of the conventional cell."]}, "run_times": {"this_calculation": ["r²SCAN single point, 3 runs (16 atoms): from 3 s (18 k-points) to 14 s (245 k-points) on 4 vCPUs, summing to 30 s.", "r²SCAN single point (16 atoms, 245 k-points): 12 s on 16 vCPUs (AMD EPYC).", "r²SCAN relaxation (16 atoms, 48 k-points, 5 steps): 9 s on 16 vCPUs (AMD EPYC).", "r²SCANh relaxation (16 atoms, 18 k-points, 5 steps): 26 s on 16 vCPUs (Intel Xeon).", "r²SCAN single point with band energies, 2 runs (16 atoms, 48 k-points): 6 s (bands at 13 k-points) and 14 s (bands at 108 k-points) on 4 vCPUs.", "r²SCANh single point with band energies (16 atoms, 30 k-points, bands at 1 k-point): 13 s on 16 vCPUs (AMD EPYC).", "Together these used 19 vCPU-minutes."]}}